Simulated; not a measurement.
{"series": "Monolayers with Cl on the site of an anion beside a vacancy on the site of an anion across the layer", "what_changes": "the host", "about": "These values are gathered from the members' own records, and the series may have further members that aren't given here. A pair of members is compared in the methods that have both. The methods disagree on it if two put it in opposite orders, each by more than any stated margin, and it's otherwise too close to tell if one is within that margin. Signs are counted likewise. A percentage is null where the mean size is within the margin. Agreement between methods doesn't show that they're right.", "quantities": [{"quantity": "the neutral defect's formation energy, with every element from its own phase, in eV", "methods_and_checks": ["Plane-wave DFT, of single defects or pairs in free-standing monolayers, in cells of 72 to 252 sites at Γ, with no spin–orbit coupling. Each charge's lowest shape and spin was searched for, and charged cells are corrected to a lone defect. HSE06, r²SCAN+rVV10 and rev-vdW-DF2 are relaxed on their own lattices. The screened hybrid, whose exact exchange follows the sheet's screening, is a single point on HSE06's structure. X_Y is X on a site of Y, v a vacancy, ad an adatom and i an interstitial. The levels missed their lab check, by about 15% of the gap against 12 that were measured on substrates, and ordered those no better than chance. HSE06's type of doping was right in 24 of 26 cases. No formation energy was checked against a measurement."], "members": [{"member": "Cl_S–v_S(across) in MoS₂", "HSE06": 3.57, "r²SCAN+rVV10": 3.37, "rev-vdW-DF2": 3.4}, {"member": "Cl_S–v_S(across) in WS₂", "HSE06": 4.23, "r²SCAN+rVV10": 3.96, "rev-vdW-DF2": 3.91}, {"member": "Cl_Se–v_Se(across) in WSe₂", "HSE06": 3.66, "r²SCAN+rVV10": 3.27, "rev-vdW-DF2": 3.1}, {"member": "Cl_Se–v_Se(across) in MoSe₂", "HSE06": 3.15, "r²SCAN+rVV10": 2.85, "rev-vdW-DF2": 2.77}, {"member": "Cl_S–v_S(across) in HfS₂", "note": "A carrier spreads over the cell, so this value depends on the cell's size. In r²SCAN+rVV10 it moves by +0.19 eV from Γ to the zone's boundary. At the charge 0 the same atoms were 0.1 eV lower as another defect, in r²SCAN+rVV10, which isn't counted.", "HSE06": 4.44, "r²SCAN+rVV10": 3.99, "rev-vdW-DF2": 3.28}, {"member": "Cl_Se–v_Se(across) in PtSe₂", "note": "The defect overlaps its images, so this value depends on the cell's size. In r²SCAN+rVV10 it moves by +0.17 eV from Γ to the zone's boundary.", "HSE06": 2.44, "r²SCAN+rVV10": 2.24, "rev-vdW-DF2": 2.07}, {"member": "Cl_S–v_S(across) in SnS₂", "HSE06": 1.17, "r²SCAN+rVV10": 1.08, "rev-vdW-DF2": 0.53}], "agreement": {"margin": 0.1, "all methods": {"on_each_member's_sign": {"agree": 7, "disagree": 0}, "on_each_pair's_order": {"agree": 18, "disagree": 2, "too_close_to_tell": 1}}, "r²SCAN+rVV10 against HSE06": {"on_each_member's_sign": {"agree": 7, "disagree": 0}, "on_each_pair's_order": {"agree": 19, "disagree": 0, "too_close_to_tell": 2}, "mean_difference": -0.271, "mean_absolute_difference_as_percent_of_the_mean_size": 8.4, "mean_absolute_difference_in_changes_between_members_as_percent_of_their_mean_size": 11.2}, "rev-vdW-DF2 against HSE06": {"on_each_member's_sign": {"agree": 7, "disagree": 0}, "on_each_pair's_order": {"agree": 18, "disagree": 2, "too_close_to_tell": 1}, "mean_difference": -0.514, "mean_absolute_difference_as_percent_of_the_mean_size": 15.9, "mean_absolute_difference_in_changes_between_members_as_percent_of_their_mean_size": 27.3}}}, {"quantity": "the (+1/0) level, in eV above the middle of each method's own gap", "methods_and_checks": ["Plane-wave DFT, of single defects or pairs in free-standing monolayers, in cells of 72 to 252 sites at Γ, with no spin–orbit coupling. Each charge's lowest shape and spin was searched for, and charged cells are corrected to a lone defect. HSE06, r²SCAN+rVV10 and rev-vdW-DF2 are relaxed on their own lattices. The screened hybrid, whose exact exchange follows the sheet's screening, is a single point on HSE06's structure. X_Y is X on a site of Y, v a vacancy, ad an adatom and i an interstitial. The levels missed their lab check, by about 15% of the gap against 12 that were measured on substrates, and ordered those no better than chance. HSE06's type of doping was right in 24 of 26 cases. No formation energy was checked against a measurement."], "members": [{"member": "Cl_S–v_S(across) in MoS₂", "note": "HSE06's gap is 2.22 eV.", "HSE06": -0.36, "screened hybrid": -0.3, "r²SCAN+rVV10": -0.3, "rev-vdW-DF2": -0.23}, {"member": "Cl_S–v_S(across) in WS₂", "note": "HSE06's gap is 2.36 eV.", "HSE06": -0.25, "screened hybrid": -0.24, "r²SCAN+rVV10": -0.23, "rev-vdW-DF2": -0.22}, {"member": "Cl_Se–v_Se(across) in WSe₂", "note": "HSE06's gap is 2.08 eV.", "HSE06": -0.3, "screened hybrid": -0.28, "r²SCAN+rVV10": -0.27, "rev-vdW-DF2": -0.24}, {"member": "Cl_Se–v_Se(across) in MoSe₂", "note": "HSE06's gap is 1.98 eV.", "HSE06": -0.42, "screened hybrid": -0.35, "r²SCAN+rVV10": -0.33, "rev-vdW-DF2": -0.25}, {"member": "Cl_S–v_S(across) in HfS₂", "note": "HSE06's gap is 2.18 eV. A carrier spreads over the cell, so this is a shallow, band-like level whose depth is mostly set by the cell's size, above all in the screened hybrid. In r²SCAN+rVV10 it moves by +0.05 eV from Γ to the zone's boundary. At the charge +1, r²SCAN+rVV10 has another shape or spin than HSE06, and rev-vdW-DF2 starts from that. At the charge 0 the same atoms were 0.1 eV lower as another defect, in r²SCAN+rVV10, which isn't counted.", "HSE06": 0.83, "screened hybrid": 0.87, "r²SCAN+rVV10": 0.58, "rev-vdW-DF2": 0.4}, {"member": "Cl_Se–v_Se(across) in PtSe₂", "note": "HSE06's gap is 1.98 eV.", "HSE06": -0.37, "screened hybrid": -0.29, "r²SCAN+rVV10": -0.23, "rev-vdW-DF2": -0.13}, {"member": "Cl_S–v_S(across) in SnS₂", "note": "HSE06's gap is 2.52 eV.", "HSE06": 0.27, "screened hybrid": 0.23, "r²SCAN+rVV10": 0.17, "rev-vdW-DF2": 0.04}], "agreement": {"margin": 0.1, "all methods": {"on_each_member's_sign": {"agree": 6, "disagree": 0, "too_close_to_tell": 1}, "on_each_pair's_order": {"agree": 11, "disagree": 0, "too_close_to_tell": 10}}, "screened hybrid against HSE06": {"on_each_member's_sign": {"agree": 7, "disagree": 0}, "on_each_pair's_order": {"agree": 12, "disagree": 0, "too_close_to_tell": 9}, "mean_difference": 0.0343, "mean_absolute_difference_as_percent_of_the_mean_size": 11.4, "mean_absolute_difference_in_changes_between_members_as_percent_of_their_mean_size": 10.1}, "r²SCAN+rVV10 against HSE06": {"on_each_member's_sign": {"agree": 7, "disagree": 0}, "on_each_pair's_order": {"agree": 11, "disagree": 0, "too_close_to_tell": 10}, "mean_difference": -0.00143, "mean_absolute_difference_as_percent_of_the_mean_size": 24.6, "mean_absolute_difference_in_changes_between_members_as_percent_of_their_mean_size": 30.9}, "rev-vdW-DF2 against HSE06": {"on_each_member's_sign": {"agree": 6, "disagree": 0, "too_close_to_tell": 1}, "on_each_pair's_order": {"agree": 11, "disagree": 0, "too_close_to_tell": 10}, "mean_difference": -0.00429, "mean_absolute_difference_as_percent_of_the_mean_size": 46.1, "mean_absolute_difference_in_changes_between_members_as_percent_of_their_mean_size": 56.6}}}, {"quantity": "the (0/-1) level, in eV above the middle of each method's own gap", "methods_and_checks": ["Plane-wave DFT, of single defects or pairs in free-standing monolayers, in cells of 72 to 252 sites at Γ, with no spin–orbit coupling. Each charge's lowest shape and spin was searched for, and charged cells are corrected to a lone defect. HSE06, r²SCAN+rVV10 and rev-vdW-DF2 are relaxed on their own lattices. The screened hybrid, whose exact exchange follows the sheet's screening, is a single point on HSE06's structure. X_Y is X on a site of Y, v a vacancy, ad an adatom and i an interstitial. The levels missed their lab check, by about 15% of the gap against 12 that were measured on substrates, and ordered those no better than chance. HSE06's type of doping was right in 24 of 26 cases. No formation energy was checked against a measurement."], "members": [{"member": "Cl_S–v_S(across) in MoS₂", "note": "HSE06's gap is 2.22 eV.", "HSE06": 0.7, "screened hybrid": 0.76, "r²SCAN+rVV10": 0.74, "rev-vdW-DF2": 0.81}, {"member": "Cl_S–v_S(across) in WS₂", "note": "HSE06's gap is 2.36 eV. At the charge -1, r²SCAN+rVV10 has another shape or spin than HSE06, and rev-vdW-DF2 starts from that.", "HSE06": 0.92, "screened hybrid": 0.94, "r²SCAN+rVV10": 0.9, "rev-vdW-DF2": 0.79}, {"member": "Cl_Se–v_Se(across) in WSe₂", "note": "HSE06's gap is 2.08 eV.", "HSE06": 0.71, "screened hybrid": 0.73, "r²SCAN+rVV10": 0.7, "rev-vdW-DF2": 0.6}, {"member": "Cl_Se–v_Se(across) in MoSe₂", "note": "HSE06's gap is 1.98 eV.", "HSE06": 0.55, "screened hybrid": 0.62, "r²SCAN+rVV10": 0.63, "rev-vdW-DF2": 0.7}, {"member": "Cl_S–v_S(across) in HfS₂", "note": "No such level was found in or near the gap."}, {"member": "Cl_Se–v_Se(across) in PtSe₂", "note": "HSE06's gap is 1.98 eV.", "HSE06": 0.59, "screened hybrid": 0.64, "r²SCAN+rVV10": 0.64, "rev-vdW-DF2": 0.66}, {"member": "Cl_S–v_S(across) in SnS₂", "note": "HSE06's gap is 2.52 eV.", "HSE06": 0.79, "screened hybrid": 0.83, "r²SCAN+rVV10": 0.83, "rev-vdW-DF2": 0.65}], "agreement": {"margin": 0.1, "all methods": {"on_each_member's_sign": {"agree": 6, "disagree": 0}, "on_each_pair's_order": {"agree": 3, "disagree": 0, "too_close_to_tell": 12}}, "screened hybrid against HSE06": {"on_each_member's_sign": {"agree": 6, "disagree": 0}, "on_each_pair's_order": {"agree": 10, "disagree": 0, "too_close_to_tell": 5}, "mean_difference": 0.0433, "mean_absolute_difference_as_percent_of_the_mean_size": 6.1, "mean_absolute_difference_in_changes_between_members_as_percent_of_their_mean_size": 15.4}, "r²SCAN+rVV10 against HSE06": {"on_each_member's_sign": {"agree": 6, "disagree": 0}, "on_each_pair's_order": {"agree": 7, "disagree": 0, "too_close_to_tell": 8}, "mean_difference": 0.03, "mean_absolute_difference_as_percent_of_the_mean_size": 5.6, "mean_absolute_difference_in_changes_between_members_as_percent_of_their_mean_size": 27.6}, "rev-vdW-DF2 against HSE06": {"on_each_member's_sign": {"agree": 6, "disagree": 0}, "on_each_pair's_order": {"agree": 5, "disagree": 0, "too_close_to_tell": 10}, "mean_difference": -0.00833, "mean_absolute_difference_as_percent_of_the_mean_size": 16.7, "mean_absolute_difference_in_changes_between_members_as_percent_of_their_mean_size": 95.5}}}]}